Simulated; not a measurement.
{"formula": "Sr2Al2O5", "space_group": "Ima2", "property": "infrared spectrum", "method": {"name": "r²SCAN, from the harmonic vibrations at Γ and the Born charges", "program": "dft", "known_error": "In our tests of r²SCAN on 200 measured infrared and Raman lines of 41 crystals, half of the frequencies were within 1.6% and nine in ten within 7%, soft ones worst, but no intensity was compared with a measurement."}, "notes": ["By symmetry, the optical modes are 12A2, seen in Raman spectra alone; and 13A1 + 12B1 + 14B2, seen in both Raman and infrared spectra.", "Only a few kinds of bond are examined in naming a mode's motion, so it may also stretch others.", "The lines are at their harmonic, transverse frequencies. Stability away from Γ wasn't calculated. Intensities are areas, averaged over directions and for a mole of the formula as it's written. A relative one has the largest as 100, and is null where symmetry forbids the line. Brackets give the direction of the field that is absorbed. Only the main shares of the kinetic energy are given.", "The remaining notes are on the crystal's structure and ground state.", "The gap in r²SCAN is typically 20 to 30% too narrow, by our tests."], "caution": "Some of these results are doubtful; see the notes after them.", "values": {"infrared_active_lines": 39, "strongest_line_cm-1": 398, "its_intensity_km_per_mol": 990, "total_intensity_km_per_mol": 6265, "highest_polar_longitudinal_frequency_cm-1": 899, "lines": [{"frequency_cm-1": 116, "symmetry": "A1 (∥ c)", "relative_intensity": 2, "raman_active": true, "kinetic_energy": "Sr 46%, O 42%"}, {"frequency_cm-1": 119, "symmetry": "A2", "relative_intensity": null, "raman_active": true, "kinetic_energy": "Sr 52%, O 41%"}, {"frequency_cm-1": 124, "symmetry": "B1 (∥ a)", "relative_intensity": 22, "raman_active": true, "kinetic_energy": "Sr 62%, Al 23%, O 15%"}, {"frequency_cm-1": 130, "symmetry": "B1 (∥ a)", "relative_intensity": 26, "raman_active": true, "kinetic_energy": "Al 39%, Sr 38%, O 23%"}, {"frequency_cm-1": 141, "symmetry": "A2", "relative_intensity": null, "raman_active": true, "kinetic_energy": "Sr 93%"}, {"frequency_cm-1": 146, "symmetry": "B2 (∥ b)", "relative_intensity": 0, "raman_active": true, "kinetic_energy": "Sr 98%"}, {"frequency_cm-1": 160, "symmetry": "B1 (∥ a)", "relative_intensity": 0, "raman_active": true, "kinetic_energy": "Sr 91%"}, {"frequency_cm-1": 161, "symmetry": "B2 (∥ b)", "relative_intensity": 0, "raman_active": true, "kinetic_energy": "Sr 88%"}, {"frequency_cm-1": 169, "symmetry": "A2", "relative_intensity": null, "raman_active": true, "kinetic_energy": "Sr 50%, O 41%"}, {"frequency_cm-1": 173, "symmetry": "A2", "relative_intensity": null, "raman_active": true, "kinetic_energy": "Sr 86%"}, {"frequency_cm-1": 177, "symmetry": "A1 (∥ c)", "relative_intensity": 17, "raman_active": true, "kinetic_energy": "Sr 64%, O 25%"}, {"frequency_cm-1": 197, "symmetry": "A1 (∥ c)", "relative_intensity": 16, "raman_active": true, "kinetic_energy": "Sr 55%, O 40%"}, {"frequency_cm-1": 205, "symmetry": "B2 (∥ b)", "relative_intensity": 9, "raman_active": true, "kinetic_energy": "Al 54%, O 37%"}, {"frequency_cm-1": 231, "symmetry": "B2 (∥ b)", "relative_intensity": 18, "raman_active": true, "kinetic_energy": "O 47%, Sr 29%, Al 23%"}, {"frequency_cm-1": 239, "symmetry": "B1 (∥ a)", "relative_intensity": 17, "raman_active": true, "kinetic_energy": "Sr 38%, O 38%, Al 24%"}, {"frequency_cm-1": 249, "symmetry": "A1 (∥ c)", "relative_intensity": 2, "raman_active": true, "kinetic_energy": "Sr 56%, O 30%"}, {"frequency_cm-1": 268, "symmetry": "B2 (∥ b)", "relative_intensity": 0, "raman_active": true, "kinetic_energy": "O 68%, Al 30%"}, {"frequency_cm-1": 268, "symmetry": "A2", "relative_intensity": null, "raman_active": true, "kinetic_energy": "O 83%"}, {"frequency_cm-1": 274, "symmetry": "B2 (∥ b)", "relative_intensity": 9, "raman_active": true, "kinetic_energy": "Al 46%, O 39%"}, {"frequency_cm-1": 278, "symmetry": "B1 (∥ a)", "relative_intensity": 6, "raman_active": true, "kinetic_energy": "O 83%"}, {"frequency_cm-1": 285, "symmetry": "A1 (∥ c)", "relative_intensity": 8, "raman_active": true, "kinetic_energy": "O 55%, Al 29%, Sr 16%"}, {"frequency_cm-1": 286, "symmetry": "B1 (∥ a)", "relative_intensity": 1, "raman_active": true, "kinetic_energy": "O 97%"}, {"frequency_cm-1": 306, "symmetry": "B1 (∥ a)", "relative_intensity": 0, "raman_active": true, "kinetic_energy": "O 99%", "motion": "stretches Al–O"}, {"frequency_cm-1": 313, "symmetry": "B1 (∥ a)", "relative_intensity": 0, "raman_active": true, "kinetic_energy": "O 96%"}, {"frequency_cm-1": 322, "symmetry": "A1 (∥ c)", "relative_intensity": 0, "raman_active": true, "kinetic_energy": "O 87%"}, {"frequency_cm-1": 366, "symmetry": "B2 (∥ b)", "relative_intensity": 36, "raman_active": true, "kinetic_energy": "O 65%, Al 35%"}, {"frequency_cm-1": 367, "symmetry": "A2", "relative_intensity": null, "raman_active": true, "kinetic_energy": "O 98%"}, {"frequency_cm-1": 390, "symmetry": "B2 (∥ b)", "relative_intensity": 71, "raman_active": true, "kinetic_energy": "O 57%, Al 43%", "motion": "stretches Al–O"}, {"frequency_cm-1": 392, "symmetry": "A1 (∥ c)", "relative_intensity": 1, "raman_active": true, "kinetic_energy": "O 84%"}, {"frequency_cm-1": 393, "symmetry": "A2", "relative_intensity": null, "raman_active": true, "kinetic_energy": "O 64%, Al 36%"}, {"frequency_cm-1": 398, "symmetry": "A1 (∥ c)", "relative_intensity": 100, "raman_active": true, "kinetic_energy": "Al 58%, O 42%", "motion": "stretches Al–O"}, {"frequency_cm-1": 402, "symmetry": "B2 (∥ b)", "relative_intensity": 7, "raman_active": true, "kinetic_energy": "O 85%"}, {"frequency_cm-1": 423, "symmetry": "A2", "relative_intensity": null, "raman_active": true, "kinetic_energy": "O 89%"}, {"frequency_cm-1": 427, "symmetry": "A1 (∥ c)", "relative_intensity": 17, "raman_active": true, "kinetic_energy": "O 80%, Al 20%"}, {"frequency_cm-1": 448, "symmetry": "B1 (∥ a)", "relative_intensity": 82, "raman_active": true, "kinetic_energy": "O 66%, Al 33%"}, {"frequency_cm-1": 450, "symmetry": "B2 (∥ b)", "relative_intensity": 4, "raman_active": true, "kinetic_energy": "O 81%, Al 18%"}, {"frequency_cm-1": 470, "symmetry": "B1 (∥ a)", "relative_intensity": 9, "raman_active": true, "kinetic_energy": "Al 78%, O 16%", "motion": "stretches Al–O"}, {"frequency_cm-1": 491, "symmetry": "A2", "relative_intensity": null, "raman_active": true, "kinetic_energy": "Al 79%, O 17%", "motion": "stretches Al–O"}, {"frequency_cm-1": 503, "symmetry": "A1 (∥ c)", "relative_intensity": 4, "raman_active": true, "kinetic_energy": "Al 66%, O 33%"}, {"frequency_cm-1": 532, "symmetry": "A1 (∥ c)", "relative_intensity": 2, "raman_active": true, "kinetic_energy": "O 99%", "motion": "stretches Al–O"}, {"frequency_cm-1": 540, "symmetry": "B1 (∥ a)", "relative_intensity": 7, "raman_active": true, "kinetic_energy": "O 84%, Al 16%"}, {"frequency_cm-1": 542, "symmetry": "A2", "relative_intensity": null, "raman_active": true, "kinetic_energy": "O 100%"}, {"frequency_cm-1": 560, "symmetry": "B2 (∥ b)", "relative_intensity": 7, "raman_active": true, "kinetic_energy": "O 98%", "motion": "stretches Al–O"}, {"frequency_cm-1": 607, "symmetry": "B2 (∥ b)", "relative_intensity": 8, "raman_active": true, "kinetic_energy": "Al 83%, O 17%", "motion": "stretches Al–O"}, {"frequency_cm-1": 613, "symmetry": "A2", "relative_intensity": null, "raman_active": true, "kinetic_energy": "O 89%", "motion": "stretches Al–O"}, {"frequency_cm-1": 669, "symmetry": "B2 (∥ b)", "relative_intensity": 22, "raman_active": true, "kinetic_energy": "O 84%, Al 16%", "motion": "stretches Al–O"}, {"frequency_cm-1": 726, "symmetry": "A1 (∥ c)", "relative_intensity": 1, "raman_active": true, "kinetic_energy": "O 81%, Al 19%", "motion": "stretches Al–O"}, {"frequency_cm-1": 780, "symmetry": "A2", "relative_intensity": null, "raman_active": true, "kinetic_energy": "O 63%, Al 37%", "motion": "stretches Al–O"}, {"frequency_cm-1": 794, "symmetry": "B1 (∥ a)", "relative_intensity": 50, "raman_active": true, "kinetic_energy": "O 54%, Al 46%", "motion": "stretches Al–O"}, {"frequency_cm-1": 847, "symmetry": "A1 (∥ c)", "relative_intensity": 37, "raman_active": true, "kinetic_energy": "O 76%, Al 24%", "motion": "stretches Al–O"}, {"frequency_cm-1": 879, "symmetry": "B2 (∥ b)", "relative_intensity": 14, "raman_active": true, "kinetic_energy": "O 88%", "motion": "stretches Al–O"}]}, "structure": {"cell": {"a": 14.867, "b": 5.547, "c": 5.423}, "sites": [["Sr", "8c", 0.1116, 0.0122, 0], ["Al", "4a", 0, 0, 0.4963], ["Al", "4b", 0.25, 0.572, 0.0237], ["O", "4b", 0.25, 0.6739, 0.33], ["O", "8c", 0.0072, 0.7478, 0.2474], ["O", "8c", 0.1414, 0.0489, 0.4858]], "relaxed_in": "r²SCAN", "starting_structure": "a calculated one from the Alexandria database"}, "ground_state": {"method": "r²SCAN", "program": "dft", "energy_above_hull_meV_per_atom": 52, "magnetic_order": "none"}, "notes_on_the_results": {"notes": ["The second strongest line, at 448 cm⁻¹, is 82% as strong as the strongest, so a small error could make them change places.", "The Born charges, as means over directions and each element's atoms, are 2.44 for Sr, 2.81 for Al and −2.10 for O. A line's dipole needn't follow from the mean Born charges, since their principal values run from 2.15 to 3.18 for Al and from −2.58 to −1.60 for O."]}, "run_times": {"this_property": ["r²SCAN DFPT Γ-point phonons, permittivity and Born charges with their ground state (18 atoms, 36 k-points, further k-points of its own for the field's response): 77 s on 4 vCPUs (AMD EPYC)."]}}